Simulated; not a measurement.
{"formula": "V2CrZn", "space_group": "P4/mmm", "property": "magnetic moments under pressure", "method": {"name": "r²SCAN, from cells of slightly less and more volume with the shape and atoms relaxed, at 0 K", "program": "dft", "known_error": "In our tests of r²SCAN on three strongly magnetic metals, the net moment's fall with pressure was within 12% of the measured one in two of them, but three times too small in YFe₂, and in 29 crystals whose d ln m/d ln V was 1 or more, another meta-GGA found no magnetic order in half, and typically differed by a factor of two in the rest."}, "notes": ["The remaining notes are on the crystal's structure and ground state.", "r²SCAN puts the magnetic metals Cr, Fe and Co too low in energy beside many of their compounds, so one that has been made can seem unstable, most of all where that element is among its competing phases."], "caution": "The crystal's structure or ground state is in some doubt; see the notes after the results.", "structure": {"cell": {"a": 2.962, "c": 5.896}, "sites": [["V", "2g", 0, 0, 0.2282], ["Cr", "1c", 0.5, 0.5, 0], ["Zn", "1d", 0.5, 0.5, 0.5]], "relaxed_in": "r²SCAN", "starting_structure": "a calculated one from the Alexandria database"}, "values": {"log_moment_slope_with_log_volume": 6.85, "hydrostatic_bulk_modulus_GPa": 166}, "ground_state": {"method": "r²SCAN", "program": "dft", "energy_above_hull_meV_per_atom": 75, "magnetic_order": "antiferromagnetic"}, "notes_on_the_results": {"notes": ["With 2% less and more volume (steps of 0.02 in ln V), and the shape and atoms relaxed, in the same magnetic order, the pressure changes by +3.48 and −3.15 GPa, which is a bulk modulus of 166 GPa. Each 1% of volume changes a by 0.24% and c by 0.52%.", "The integral of the spin density's size, which is 0.40 μB per atom, changes by −14.04% when squeezed and by +13.35% when stretched, so d ln m/d ln V is 6.85.", "The remaining notes are on the crystal's structure and ground state.", "DFT often gives a metal weak moments that the real one lacks, so this one's may not be real."]}, "run_times": {"this_property": ["r²SCAN relaxation in a fixed cell, 5 runs (4 atoms, 3,872 k-points, spin-polarised): from 14 s (2 steps) to 54 s (3 steps) on 16 vCPUs, summing to 3.0 min."]}}